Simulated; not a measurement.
{"formula": "Sc2MnNi9", "space_group": "P4/mmm", "property": "magnetic ground state among collinear orders", "method": {"name": "r²SCAN", "program": "dft", "known_error": "On metals of V to Ni other than oxides and halides in our tests, it told rightly whether a magnet has a net moment or is an antiferromagnet in 82 of 96, made strong magnets' net moments 14% too large on average, and gave moments to 13 of 22 that have no magnetic order. Its competing phases and elements may have used any of our builds. Put on one zero, their energies agreed within 0.13 meV per atom in nine of ten, but about one magnetic run in fifty ended in another state."}, "notes": ["The moments are spins alone, and a site's is that within a sphere whose radius is about 0.4 of its atom's shortest bond.", "A label such as Ni1 counts that element's sites, in the structure's order.", "Moments that are too large can reverse the polarisation's sign, as they do in iron.", "In our tests r²SCAN made most magnetic metals' net moments too large, a few by over half. A weak moment can be several times too large, and even a large one may not be real."], "caution": "Some of these results are doubtful; see the notes after them.", "structure": {"cell": {"a": 3.638, "c": 10.887}, "sites": [["Sc", "2g", 0, 0, 0.3298], ["Mn", "1a", 0, 0, 0], ["Ni", "1c", 0.5, 0.5, 0], ["Ni", "2e", 0, 0.5, 0.5], ["Ni", "2h", 0.5, 0.5, 0.3304], ["Ni", "4i", 0, 0.5, 0.1578]], "relaxed_in": "r²SCAN", "starting_structure": "a calculated one from the Alexandria database"}, "values": {"magnetic_order": "ferromagnetic", "kind_of_order_is_decided_in_this_method": true, "net_moment_μB_per_formula_unit": 6.73, "magnetisation_T": 0.54, "site_moments_μB": {"Sc": -0.12, "Mn": 3.62, "Ni1": 0.65, "Ni2": 0.26, "Ni3": 0.28, "Ni4": 0.58}, "spin_polarisation_at_fermi_level_percent": -54, "list_of_orders": [{"order": "parallel spins", "energy_meV_per_magnetic_atom": 0}, {"order": "spins opposed in none of the Mn–Mn pairs at 3.64 Å and half at 10.87 Å", "energy_meV_per_magnetic_atom": 4.9}, {"order": "spins opposed in none of the Mn–Mn pairs at 3.64 Å and all at 10.87 Å", "energy_meV_per_magnetic_atom": 10.6}, {"order": "spins opposed in half of the Mn–Mn pairs at 3.64 Å and none at 10.87 Å", "energy_meV_per_magnetic_atom": 45}, {"order": "spins opposed in all of the Mn–Mn pairs at 3.64 Å and none at 10.87 Å", "energy_meV_per_magnetic_atom": 55}]}, "ground_state": {"method": "r²SCAN", "program": "dft", "energy_above_hull_meV_per_atom": 42}, "notes_on_the_results": {"notes": ["By their coarse meshes of k-points, the list's energies can be several meV off.", "The polarisation is averaged over about 0.1 eV, and is negative since it favours the minority spin.", "This is the lowest state found from eight collinear starts. The list's distances and energies, per magnetic atom, are from rougher runs with fewer k-points, on the structure relaxed from parallel spins. With the two compared states relaxed and with the full k-points, the best other state of short period (spins opposed in none of the pairs at 3.64 Å and all at 10.87 Å) lies 10.0 meV per magnetic atom higher. An order that turns over less often, as with two layers up and two down, or unevenly, as with one spin in four, lies closer to parallel spins, at +4.8 meV per magnetic atom with the full k-points, but isn't counted as the best other state. The list leaves out further states, from +45 up. The atoms that count as magnetic here are all of the Mn and 5/9 of the Ni."]}}